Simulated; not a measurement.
{"material": "amorphous Ge₀.₆Al₀.₄O₁.₁N₀.₄₇ on Si", "family": "amorphous insulators on silicon, germanium and other cubic channels", "design": {"channel": "Si", "host": "Ge", "guest": "Al", "share": 0.4, "nitrogen": 0.3}, "what": "one periodic stack of amorphous Ge₀.₆Al₀.₄O₁.₁N₀.₄₇ and Si(001), with two interfaces", "formula": "Al22Ge33N30O70Si88", "method": "A stack is periodic, with two abrupt interfaces on Si(001), and has no native oxide, interlayer, hydrogen or fixed charge. The insulator has just enough extra anions to take the electrons of the faces' cut bonds. The insulator was melted and quenched between the faces by the learned potential PET-MAD, with every mass set to 25 u, under restraints that keep the channel whole, its back bonds free of anions, the anions apart and the film unpolarised. Then r²SCAN relaxed it for up to about eight steps at one k-point, with the channel's inner planes held, and lined up the two sides by the potentials at their atoms. The insulator's edges are medians over 6 cells of the glass alone, which PET-MAD quenched and r²SCAN relaxed. They are from PBE0 with 1/ε∞ of exact exchange, in one snapshot of PET-MAD's zero-point and 300 K vibrations. The channel's edges are HSE06's at r²SCAN's lattice, with the valence edge raised as spin–orbit coupling raises r²SCAN's. The code is our DFT code, but for the channel's lattice and spin–orbit shift and the glass's ε∞, which are VASP's.", "check_against_measurements": {"summary": "This method failed its check, against internal photoemission from one group on 12 channels and photoemission from seven groups on silicon. Between channels, a change in the insulator's conduction edge over the channel's valence edge was 0.68 eV off (root mean square), where 0.5 was allowed and predicting no change gives 0.70. A change of insulator was 0.69 eV off for electrons, against 0.64, and 0.87 for holes, against 0.92. Without silica, both were about twice as far off as predicting no change. Against internal photoemission, the conduction edges of insulators other than silica lay 0.5 eV too low on silicon, on average, and 0.5 eV too high on germanium. Barriers for holes were 0.7 eV too high on average, and Al₂O₃'s and HfO₂'s on silicon 0.9 to 2.3 eV too high. Nine of the alloy channels weren't compared, SiGe among them. The channel's gap, which the barrier for electrons subtracts, is unchecked, as are the density, the permittivity and the bonds.", "properties": {}}, "caveats": ["The potential feels no long-range field, and it sets where the ions near the interface end up, and so the interface's dipole. Melting eight pairs again in r²SCAN moved their mean barriers by up to 0.7 eV, and the standard errors leave that out.", "A stack has a gap if r²SCAN gives it over 0.3 eV at its one k-point. The others are averaged in, and the mean is unsound if they are the majority.", "By our own rule, a cell is partly crystallised if its cations' strongest Bragg peak is over half a perfect crystal's. Glassy ones have 0.15 to 0.4 of it, and some lie between.", "The hybrid's gaps of these glasses can miss those of real films by about 2 eV either way. Silica's is 9.9 eV against a measured 8.9 (Afanas'ev and Stesmans, 2000)."], "this_stack": {"electron_barrier_ev": null, "hole_barrier_ev": null, "r2scan_gap_at_one_k_point_ev": 0.173}, "mean_of_all_stacks": {"electron_barrier_ev": null, "hole_barrier_ev": null, "percent_with_a_gap": 40.0}, "partly_crystallised": false, "strongest_bragg_peak_of_the_cations": 0.151, "mean_atom_of_the_channel_faces": {"bonds_to_insulator_anions": 2.0, "bonds_to_insulator_cations": 0.125, "bonds_along_the_face": 0.0, "share_with_under_four_bonds": 0.0}, "largest_force_left_ev_angstrom": 0.145, "quench_ps": 14.7, "structure_from_learned_potential": {"lattice_angstrom": [[10.88, 0.0, 0.0], [0.0, 10.88, 0.0], [0.0, 0.0, 33.281]], "sites_fractional": [["Si", 0.9718, 0.9803, 0.4213], ["Si", 0.2591, 0.2837, 0.4038], ["Si", 0.9627, 0.4944, 0.4035], ["Si", 0.2627, 0.7785, 0.4126], ["Si", 0.4679, 0.993, 0.4149], ["Si", 0.7652, 0.2808, 0.4106], ["Si", 0.4809, 0.4698, 0.4043], ["Si", 0.773, 0.7655, 0.4087], ["Si", 0.1129, 0.3846, 0.3647], ["Si", 0.3674, 0.1273, 0.3683], ["Si", 0.1141, 0.8809, 0.3723], ["Si", 0.3717, 0.6298, 0.3713], ["Si", 0.6213, 0.3645, 0.3638], ["Si", 0.8773, 0.1267, 0.3743], ["Si", 0.619, 0.8819, 0.3736], ["Si", 0.8694, 0.6354, 0.3616], ["Si", 0.9973, 0.2448, 0.3277], ["Si", 0.2435, 0.999, 0.3285], ["Si", 0.0054, 0.7557, 0.3262], ["Si", 0.249, 0.5071, 0.3273], ["Si", 0.4947, 0.2417, 0.3254], ["Si", 0.7487, 0.0033, 0.3308], ["Si", 0.5017, 0.7523, 0.3296], ["Si", 0.745, 0.4989, 0.3255], ["Si", 0.125, 0.125, 0.286], ["Si", 0.375, 0.375, 0.286], ["Si", 0.125, 0.625, 0.286], ["Si", 0.375, 0.875, 0.286], ["Si", 0.625, 0.125, 0.286], ["Si", 0.875, 0.375, 0.286], ["Si", 0.625, 0.625, 0.286], ["Si", 0.875, 0.875, 0.286], ["Si", 0.0, 0.0, 0.2452], ["Si", 0.25, 0.25, 0.2452], ["Si", 0.0, 0.5, 0.2452], ["Si", 0.25, 0.75, 0.2452], ["Si", 0.5, 0.0, 0.2452], ["Si", 0.75, 0.25, 0.2452], ["Si", 0.5, 0.5, 0.2452], ["Si", 0.75, 0.75, 0.2452], ["Si", 0.125, 0.375, 0.2043], ["Si", 0.375, 0.125, 0.2043], ["Si", 0.125, 0.875, 0.2043], ["Si", 0.375, 0.625, 0.2043], ["Si", 0.625, 0.375, 0.2043], ["Si", 0.875, 0.125, 0.2043], ["Si", 0.625, 0.875, 0.2043], ["Si", 0.875, 0.625, 0.2043], ["Si", 0.0, 0.25, 0.1634], ["Si", 0.25, 0.0, 0.1634], ["Si", 0.0, 0.75, 0.1634], ["Si", 0.25, 0.5, 0.1634], ["Si", 0.5, 0.25, 0.1634], ["Si", 0.75, 0.0, 0.1634], ["Si", 0.5, 0.75, 0.1634], ["Si", 0.75, 0.5, 0.1634], ["Si", 0.125, 0.125, 0.1226], ["Si", 0.375, 0.375, 0.1226], ["Si", 0.125, 0.625, 0.1226], ["Si", 0.375, 0.875, 0.1226], ["Si", 0.625, 0.125, 0.1226], ["Si", 0.875, 0.375, 0.1226], ["Si", 0.625, 0.625, 0.1226], ["Si", 0.875, 0.875, 0.1226], ["Si", 0.9993, 0.9975, 0.081], ["Si", 0.2596, 0.2466, 0.0818], ["Si", 0.0083, 0.4907, 0.0805], ["Si", 0.2501, 0.7509, 0.0821], ["Si", 0.5058, 0.9957, 0.0814], ["Si", 0.753, 0.2522, 0.08], ["Si", 0.5067, 0.493, 0.0812], ["Si", 0.7546, 0.7528, 0.0795], ["Si", 0.1437, 0.368, 0.0387], ["Si", 0.3863, 0.1235, 0.0413], ["Si", 0.1253, 0.873, 0.04], ["Si", 0.3856, 0.6298, 0.0445], ["Si", 0.6276, 0.3693, 0.0362], ["Si", 0.8869, 0.1323, 0.0401], ["Si", 0.6363, 0.8881, 0.037], ["Si", 0.8857, 0.6201, 0.0411], ["Si", 0.045, 0.2199, 0.9965], ["Si", 0.2484, 0.0091, 0.0021], ["Si", 0.0332, 0.7155, 0.999], ["Si", 0.2561, 0.5209, 0.0017], ["Si", 0.5199, 0.2195, 0.9924], ["Si", 0.7468, 0.0415, 0.9942], ["Si", 0.5265, 0.7321, 0.0017], ["Si", 0.7402, 0.5245, 0.9987], ["Ge", 0.3738, 0.447, 0.7511], ["N", 0.1728, 0.8845, 0.5392], ["Ge", 0.224, 0.8777, 0.6543], ["O", 0.1362, 0.3183, 0.6726], ["N", 0.6429, 0.1861, 0.6969], ["Al", 0.9601, 0.6339, 0.9057], ["O", 0.9797, 0.3004, 0.9616], ["O", 0.0388, 0.5719, 0.4365], ["Al", 0.4088, 0.6306, 0.6801], ["Ge", 0.1073, 0.5326, 0.7816], ["O", 0.517, 0.2489, 0.5087], ["Ge", 0.1584, 0.0857, 0.9213], ["N", 0.4557, 0.9184, 0.5192], ["Al", 0.056, 0.0862, 0.803], ["Ge", 0.0033, 0.3689, 0.6394], ["O", 0.7663, 0.8798, 0.7585], ["O", 0.0411, 0.0381, 0.4588], ["O", 0.0732, 0.2466, 0.5158], ["Al", 0.395, 0.8557, 0.9291], ["O", 0.5708, 0.2254, 0.7774], ["O", 0.7098, 0.2266, 0.4523], ["O", 0.0324, 0.7282, 0.8707], ["O", 0.879, 0.1215, 0.8151], ["O", 0.0744, 0.3695, 0.5928], ["O", 0.1719, 0.2393, 0.4383], ["Al", 0.3065, 0.3423, 0.6671], ["Ge", 0.2609, 0.0206, 0.7383], ["O", 0.3096, 0.5055, 0.6561], ["O", 0.5647, 0.5037, 0.4432], ["Ge", 0.6712, 0.0553, 0.663], ["O", 0.8131, 0.7906, 0.9062], ["O", 0.1621, 0.5325, 0.5073], ["O", 0.4502, 0.1354, 0.5685], ["O", 0.8747, 0.8045, 0.6047], ["Ge", 0.0791, 0.8345, 0.768], ["N", 0.5377, 0.9044, 0.8986], ["O", 0.4169, 0.0645, 0.7399], ["O", 0.21, 0.742, 0.4576], ["Al", 0.9194, 0.8855, 0.9306], ["O", 0.9848, 0.7851, 0.7267], ["Al", 0.704, 0.4313, 0.6061], ["O", 0.601, 0.3994, 0.9107], ["O", 0.2339, 0.0059, 0.6864], ["N", 0.8141, 0.9585, 0.6714], ["N", 0.0873, 0.9268, 0.6252], ["N", 0.9938, 0.9286, 0.799], ["O", 0.7429, 0.5901, 0.6052], ["Ge", 0.9207, 0.9397, 0.627], ["Ge", 0.8032, 0.1798, 0.5847], ["Ge", 0.0013, 0.6346, 0.6961], ["N", 0.3452, 0.7631, 0.6507], ["Ge", 0.1591, 0.2822, 0.5573], ["O", 0.1682, 0.1154, 0.8377], ["Al", 0.2977, 0.0335, 0.8494], ["N", 0.5232, 0.9849, 0.652], ["Ge", 0.5861, 0.8513, 0.5416], ["O", 0.4808, 0.746, 0.9571], ["Ge", 0.3195, 0.8295, 0.5307], ["Al", 0.2854, 0.775, 0.8024], ["Ge", 0.1708, 0.9876, 0.5815], ["N", 0.0462, 0.5117, 0.7307], ["Ge", 0.1473, 0.8294, 0.8851], ["N", 0.6685, 0.1536, 0.8749], ["N", 0.696, 0.8952, 0.8353], ["O", 0.8453, 0.5461, 0.8791], ["O", 0.1409, 0.113, 0.7566], ["Ge", 0.6636, 0.801, 0.885], ["O", 0.2419, 0.875, 0.8422], ["N", 0.4574, 0.2594, 0.9481], ["N", 0.8642, 0.8703, 0.4367], ["O", 0.1377, 0.6912, 0.7921], ["N", 0.5919, 0.7992, 0.5915], ["Ge", 0.2374, 0.5738, 0.9107], ["N", 0.1464, 0.1086, 0.9779], ["O", 0.84, 0.9761, 0.9637], ["Ge", 0.4402, 0.2976, 0.5749], ["O", 0.3681, 0.8808, 0.4221], ["Al", 0.1439, 0.1486, 0.4802], ["N", 0.2629, 0.74, 0.9125], ["O", 0.9028, 0.3229, 0.6819], ["O", 0.3895, 0.6719, 0.8205], ["O", 0.6306, 0.625, 0.0009], ["O", 0.7919, 0.6503, 0.8011], ["O", 0.6824, 0.1371, 0.6156], ["N", 0.7393, 0.8008, 0.5287], ["Ge", 0.8354, 0.7793, 0.4851], ["O", 0.446, 0.0475, 0.8315], ["O", 0.72, 0.4341, 0.503], ["O", 0.8369, 0.3333, 0.6018], ["O", 0.2998, 0.0216, 0.9031], ["N", 0.8346, 0.4204, 0.4244], ["O", 0.5053, 0.0601, 0.4551], ["O", 0.3696, 0.3777, 0.4181], ["Ge", 0.6717, 0.2767, 0.5015], ["Ge", 0.2662, 0.5477, 0.5478], ["Ge", 0.6588, 0.7627, 0.7899], ["O", 0.7052, 0.4136, 0.7394], ["Ge", 0.0355, 0.3283, 0.7244], ["O", 0.7839, 0.5196, 0.9525], ["O", 0.4909, 0.4516, 0.7936], ["O", 0.9173, 0.0714, 0.5931], ["Al", 0.7081, 0.609, 0.6603], ["O", 0.9144, 0.2927, 0.8823], ["O", 0.5734, 0.383, 0.5811], ["Ge", 0.5078, 0.819, 0.64], ["O", 0.3206, 0.495, 0.9566], ["O", 0.1451, 0.618, 0.9925], ["Ge", 0.0954, 0.6461, 0.4786], ["N", 0.5672, 0.6883, 0.6695], ["O", 0.312, 0.9666, 0.6104], ["O", 0.1268, 0.7117, 0.6712], ["N", 0.7524, 0.6726, 0.4512], ["N", 0.2419, 0.8675, 0.7583], ["Al", 0.703, 0.5254, 0.906], ["O", 0.7613, 0.1867, 0.5341], ["O", 0.384, 0.591, 0.7297], ["O", 0.8351, 0.6774, 0.6878], ["N", 0.0584, 0.9557, 0.9084], ["O", 0.1595, 0.2433, 0.9077], ["O", 0.6205, 0.6461, 0.8845], ["Ge", 0.034, 0.3451, 0.9121], ["O", 0.2838, 0.1096, 0.4999], ["Al", 0.805, 0.2287, 0.8498], ["N", 0.3047, 0.3804, 0.5552], ["O", 0.1895, 0.6153, 0.5867], ["O", 0.3875, 0.2493, 0.6304], ["O", 0.6908, 0.4445, 0.6595], ["Al", 0.4213, 0.0838, 0.6196], ["O", 0.3658, 0.6711, 0.5313], ["Ge", 0.5043, 0.1953, 0.7295], ["N", 0.3509, 0.4791, 0.8812], ["Al", 0.7331, 0.3316, 0.6953], ["Al", 0.439, 0.0968, 0.5045], ["Al", 0.8325, 0.8387, 0.7117], ["N", 0.6509, 0.1471, 0.9733], ["O", 0.9808, 0.7408, 0.9534], ["O", 0.3326, 0.9289, 0.9732], ["Al", 0.4347, 0.4053, 0.9233], ["N", 0.7493, 0.3787, 0.8247], ["N", 0.0803, 0.5088, 0.9127], ["Ge", 0.3684, 0.5168, 0.8295], ["Ge", 0.6415, 0.367, 0.7849], ["Al", 0.7514, 0.7378, 0.5828], ["O", 0.184, 0.1486, 0.5849], ["Ge", 0.5802, 0.0177, 0.8592], ["Al", 0.1821, 0.5967, 0.6372], ["N", 0.2555, 0.4561, 0.7912], ["O", 0.9748, 0.719, 0.5034], ["Ge", 0.7227, 0.5109, 0.4562], ["N", 0.3936, 0.3224, 0.7157], ["Ge", 0.8429, 0.5181, 0.8256], ["Al", 0.8314, 0.9586, 0.8042], ["O", 0.0213, 0.5305, 0.6483], ["O", 0.9986, 0.4816, 0.8162], ["Al", 0.6112, 0.2257, 0.9214]]}, "structure_after_r2scan": {"lattice_angstrom": [[10.88, 0.0, 0.0], [0.0, 10.88, 0.0], [0.0, 0.0, 33.281]], "sites_fractional": [["Si", 0.972, 0.9757, 0.4221], ["Si", 0.2585, 0.28, 0.4045], ["Si", 0.9636, 0.4909, 0.4046], ["Si", 0.2624, 0.774, 0.413], ["Si", 0.4696, 0.9859, 0.4143], ["Si", 0.7673, 0.2756, 0.4111], ["Si", 0.48, 0.465, 0.4054], ["Si", 0.7742, 0.7602, 0.4096], ["Si", 0.1126, 0.3826, 0.3646], ["Si", 0.368, 0.1239, 0.3682], ["Si", 0.1138, 0.8777, 0.3725], ["Si", 0.3713, 0.6257, 0.3714], ["Si", 0.6218, 0.3614, 0.3645], ["Si", 0.8779, 0.1226, 0.374], ["Si", 0.6208, 0.8767, 0.3727], ["Si", 0.87, 0.6314, 0.3616], ["Si", 0.9964, 0.2435, 0.328], ["Si", 0.2426, 0.9973, 0.3289], ["Si", 0.0043, 0.7541, 0.3265], ["Si", 0.2483, 0.505, 0.3276], ["Si", 0.4943, 0.2408, 0.3259], ["Si", 0.7488, 0.0013, 0.3306], ["Si", 0.5, 0.7496, 0.3297], ["Si", 0.7435, 0.4968, 0.326], ["Si", 0.125, 0.125, 0.286], ["Si", 0.375, 0.375, 0.286], ["Si", 0.125, 0.625, 0.286], ["Si", 0.375, 0.875, 0.286], ["Si", 0.625, 0.125, 0.286], ["Si", 0.875, 0.375, 0.286], ["Si", 0.625, 0.625, 0.286], ["Si", 0.875, 0.875, 0.286], ["Si", 0.0, 0.0, 0.2452], ["Si", 0.25, 0.25, 0.2452], ["Si", 0.0, 0.5, 0.2452], ["Si", 0.25, 0.75, 0.2452], ["Si", 0.5, 0.0, 0.2452], ["Si", 0.75, 0.25, 0.2452], ["Si", 0.5, 0.5, 0.2452], ["Si", 0.75, 0.75, 0.2452], ["Si", 0.125, 0.375, 0.2043], ["Si", 0.375, 0.125, 0.2043], ["Si", 0.125, 0.875, 0.2043], ["Si", 0.375, 0.625, 0.2043], ["Si", 0.625, 0.375, 0.2043], ["Si", 0.875, 0.125, 0.2043], ["Si", 0.625, 0.875, 0.2043], ["Si", 0.875, 0.625, 0.2043], ["Si", 0.0, 0.25, 0.1634], ["Si", 0.25, 0.0, 0.1634], ["Si", 0.0, 0.75, 0.1634], ["Si", 0.25, 0.5, 0.1634], ["Si", 0.5, 0.25, 0.1634], ["Si", 0.75, 0.0, 0.1634], ["Si", 0.5, 0.75, 0.1634], ["Si", 0.75, 0.5, 0.1634], ["Si", 0.125, 0.125, 0.1226], ["Si", 0.375, 0.375, 0.1226], ["Si", 0.125, 0.625, 0.1226], ["Si", 0.375, 0.875, 0.1226], ["Si", 0.625, 0.125, 0.1226], ["Si", 0.875, 0.375, 0.1226], ["Si", 0.625, 0.625, 0.1226], ["Si", 0.875, 0.875, 0.1226], ["Si", 0.9983, 0.9981, 0.0814], ["Si", 0.2566, 0.2473, 0.0823], ["Si", 0.0068, 0.4906, 0.0809], ["Si", 0.2485, 0.7523, 0.0823], ["Si", 0.5049, 0.9962, 0.0814], ["Si", 0.7509, 0.2522, 0.0804], ["Si", 0.505, 0.4935, 0.0815], ["Si", 0.7534, 0.7526, 0.0799], ["Si", 0.1389, 0.3667, 0.0392], ["Si", 0.3809, 0.1226, 0.0423], ["Si", 0.1221, 0.8736, 0.0404], ["Si", 0.3822, 0.6292, 0.0453], ["Si", 0.624, 0.3682, 0.0366], ["Si", 0.8829, 0.1311, 0.041], ["Si", 0.6336, 0.8868, 0.0374], ["Si", 0.882, 0.6185, 0.0418], ["Si", 0.0385, 0.2183, 0.9973], ["Si", 0.2439, 0.0091, 0.0017], ["Si", 0.0278, 0.7159, 0.0005], ["Si", 0.2502, 0.521, 0.003], ["Si", 0.5117, 0.2187, 0.9936], ["Si", 0.7406, 0.0406, 0.9951], ["Si", 0.5217, 0.7304, 0.0025], ["Si", 0.7359, 0.5236, 0.9995], ["Ge", 0.3614, 0.4465, 0.7523], ["N", 0.1687, 0.8835, 0.54], ["Ge", 0.2162, 0.876, 0.6554], ["O", 0.1256, 0.3188, 0.6727], ["N", 0.6341, 0.185, 0.6991], ["Al", 0.9452, 0.6322, 0.9074], ["O", 0.9674, 0.2982, 0.9637], ["O", 0.0388, 0.5679, 0.4375], ["Al", 0.3999, 0.6306, 0.6813], ["Ge", 0.0947, 0.5306, 0.7822], ["O", 0.5217, 0.238, 0.5068], ["Ge", 0.1454, 0.0847, 0.9207], ["N", 0.4536, 0.9186, 0.5202], ["Al", 0.0438, 0.0822, 0.8053], ["Ge", 0.992, 0.3692, 0.6393], ["O", 0.7557, 0.8783, 0.7597], ["O", 0.0407, 0.0333, 0.4597], ["O", 0.0747, 0.2465, 0.5153], ["Al", 0.3868, 0.8484, 0.93], ["O", 0.5571, 0.2236, 0.7791], ["O", 0.7187, 0.2169, 0.4528], ["O", 0.021, 0.7244, 0.8727], ["O", 0.8673, 0.1187, 0.8173], ["O", 0.0669, 0.3697, 0.5929], ["O", 0.1667, 0.234, 0.4373], ["Al", 0.2951, 0.343, 0.669], ["Ge", 0.25, 0.0175, 0.7399], ["O", 0.2994, 0.5053, 0.6571], ["O", 0.5645, 0.4996, 0.4436], ["Ge", 0.6647, 0.0555, 0.6649], ["O", 0.8019, 0.7834, 0.9088], ["O", 0.1629, 0.5313, 0.508], ["O", 0.4455, 0.1394, 0.5704], ["O", 0.8672, 0.8071, 0.6065], ["Ge", 0.0686, 0.8328, 0.7694], ["N", 0.5285, 0.8998, 0.9005], ["O", 0.4062, 0.0625, 0.74], ["O", 0.2084, 0.7391, 0.4575], ["Al", 0.9089, 0.8815, 0.9317], ["O", 0.9765, 0.7849, 0.7275], ["Al", 0.6971, 0.4312, 0.6081], ["O", 0.5896, 0.3967, 0.9128], ["O", 0.2191, 0.0022, 0.6883], ["N", 0.8085, 0.9599, 0.6732], ["N", 0.0812, 0.9264, 0.6257], ["N", 0.9825, 0.9251, 0.801], ["O", 0.7367, 0.5894, 0.6069], ["Ge", 0.9153, 0.9412, 0.629], ["Ge", 0.7983, 0.1807, 0.5867], ["Ge", 0.9927, 0.6352, 0.6965], ["N", 0.3393, 0.7641, 0.652], ["Ge", 0.154, 0.2833, 0.5581], ["O", 0.1546, 0.1118, 0.8408], ["Al", 0.2855, 0.0297, 0.8508], ["N", 0.5182, 0.9841, 0.6525], ["Ge", 0.5829, 0.8489, 0.5425], ["O", 0.472, 0.7387, 0.9584], ["Ge", 0.3172, 0.8316, 0.5328], ["Al", 0.2729, 0.7713, 0.804], ["Ge", 0.165, 0.9872, 0.5823], ["N", 0.0367, 0.5117, 0.731], ["Ge", 0.1358, 0.8256, 0.8867], ["N", 0.6551, 0.1507, 0.8766], ["N", 0.6854, 0.8914, 0.8369], ["O", 0.8336, 0.5446, 0.8796], ["O", 0.1307, 0.1084, 0.7593], ["Ge", 0.6533, 0.7961, 0.8861], ["O", 0.2301, 0.8717, 0.844], ["N", 0.4456, 0.2566, 0.9498], ["N", 0.8641, 0.8657, 0.437], ["O", 0.1244, 0.689, 0.7937], ["N", 0.5879, 0.7993, 0.5924], ["Ge", 0.225, 0.5709, 0.9119], ["N", 0.1392, 0.1071, 0.9787], ["O", 0.8324, 0.9753, 0.9646], ["Ge", 0.4314, 0.2988, 0.5797], ["O", 0.3687, 0.8757, 0.4213], ["Al", 0.1437, 0.1453, 0.4805], ["N", 0.2516, 0.737, 0.9145], ["O", 0.8931, 0.3234, 0.6827], ["O", 0.3762, 0.669, 0.823], ["O", 0.6286, 0.6261, 0.003], ["O", 0.7813, 0.6504, 0.802], ["O", 0.6777, 0.1408, 0.6178], ["N", 0.7363, 0.7966, 0.5296], ["Ge", 0.8333, 0.7756, 0.4863], ["O", 0.4341, 0.0425, 0.8331], ["O", 0.7201, 0.4277, 0.5027], ["O", 0.832, 0.3352, 0.6037], ["O", 0.2881, 0.0215, 0.9045], ["N", 0.8359, 0.4153, 0.4242], ["O", 0.5105, 0.0504, 0.4543], ["O", 0.3685, 0.3734, 0.4189], ["Ge", 0.6744, 0.2693, 0.5014], ["Ge", 0.2644, 0.5483, 0.5493], ["Ge", 0.6483, 0.7621, 0.7906], ["O", 0.6911, 0.4134, 0.7411], ["Ge", 0.0266, 0.328, 0.7243], ["O", 0.7763, 0.5186, 0.953], ["O", 0.4781, 0.4506, 0.795], ["O", 0.913, 0.0737, 0.5954], ["Al", 0.6998, 0.6085, 0.6618], ["O", 0.8968, 0.2911, 0.8857], ["O", 0.567, 0.3821, 0.583], ["Ge", 0.501, 0.818, 0.6411], ["O", 0.3118, 0.4939, 0.958], ["O", 0.1405, 0.6196, 0.9946], ["Ge", 0.0946, 0.6439, 0.4796], ["N", 0.5588, 0.6873, 0.6707], ["O", 0.3057, 0.967, 0.6117], ["O", 0.1193, 0.7114, 0.6717], ["N", 0.7524, 0.6679, 0.4519], ["N", 0.2321, 0.8645, 0.7601], ["Al", 0.6923, 0.5214, 0.9065], ["O", 0.7644, 0.1855, 0.5356], ["O", 0.373, 0.59, 0.7308], ["O", 0.8266, 0.6778, 0.6888], ["N", 0.0473, 0.9524, 0.91], ["O", 0.1455, 0.2438, 0.9094], ["O", 0.6081, 0.6417, 0.8857], ["Ge", 0.0195, 0.345, 0.9137], ["O", 0.2863, 0.1063, 0.4973], ["Al", 0.7919, 0.2266, 0.8514], ["N", 0.3006, 0.3811, 0.5575], ["O", 0.1845, 0.6161, 0.5874], ["O", 0.3796, 0.2494, 0.6328], ["O", 0.6829, 0.4439, 0.6613], ["Al", 0.416, 0.0825, 0.6204], ["O", 0.3636, 0.6726, 0.5328], ["Ge", 0.4931, 0.1945, 0.7307], ["N", 0.3374, 0.4743, 0.8827], ["Al", 0.7238, 0.3313, 0.6973], ["Al", 0.4405, 0.0923, 0.5033], ["Al", 0.8242, 0.8386, 0.7131], ["N", 0.6434, 0.1475, 0.9756], ["O", 0.972, 0.7396, 0.9554], ["O", 0.3296, 0.9266, 0.9742], ["Al", 0.4226, 0.4029, 0.9247], ["N", 0.7355, 0.3774, 0.8264], ["N", 0.0668, 0.5076, 0.9157], ["Ge", 0.3556, 0.5133, 0.8309], ["Ge", 0.6277, 0.3654, 0.7866], ["Al", 0.747, 0.7367, 0.5844], ["O", 0.1786, 0.1485, 0.585], ["Ge", 0.5685, 0.0136, 0.8607], ["Al", 0.1721, 0.5955, 0.6378], ["N", 0.2429, 0.4553, 0.7924], ["O", 0.9727, 0.7149, 0.5042], ["Ge", 0.723, 0.506, 0.4565], ["N", 0.3826, 0.3218, 0.7171], ["Ge", 0.83, 0.5169, 0.8262], ["Al", 0.8209, 0.9559, 0.8058], ["O", 0.0119, 0.5306, 0.6488], ["O", 0.9849, 0.4782, 0.8166], ["Al", 0.5998, 0.2245, 0.9224]]}, "definitions": "The barrier for holes is the channel's valence edge less the insulator's, and that for electrons is the insulator's conduction edge less the channel's. By our own rule, the glass's valence edge passes over one filled level for every 20 anions, which in oxides usually puts it 0.2 to 0.7 eV under the highest, and with nitrogen can put it further. Its conduction edge passes over up to as many empty levels that are spread over fewer than ten atoms.", "notes_on_the_results": {"why_null": "Most of this design's stacks have no gap, so charge can cross their interfaces and pin the line-up. The mean barriers are left null, as are those of each stack with no gap."}, "run_times": ["r²SCAN and HSE06 on the channel's crystal in our DFT code (8 atoms): 26 s on 16 vCPUs (Intel Xeon).", "melt, quench and vibrations of the glass with PET-MAD, 6 runs (123 atoms): 1,290 to 2,899 s each on 4 vCPUs (AMD EPYC, Intel Xeon).", "r²SCAN relaxation of the glass in our DFT code, 6 runs (123 atoms): 88 to 394 s each on 16 vCPUs (AMD EPYC, Intel Xeon).", "levels of the glass in our DFT code, once with HSE06 and twice with dielectric-dependent PBE0, 6 runs (123 atoms): 463 to 954 s each on 16 vCPUs (AMD EPYC, Intel Xeon).", "melt and quench of the insulator on the channel with PET-MAD, 10 runs (243 atoms): 631 to 1,514 s each on 16 vCPUs (AMD EPYC, Intel Xeon).", "r²SCAN relaxation of the stack in our DFT code, 10 runs (243 atoms): 106 to 282 s each on 16 vCPUs (AMD EPYC)."]}